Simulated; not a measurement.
{"formula": "Al2Si4O11", "space_group": "P-1", "property": "electronic permittivity and Born charges", "method": {"name": "HSE06 perturbation theory, with the ions held, on the structure from r²SCAN+rVV10", "program": "dft", "known_error": "In our tests of HSE06 on 19 crystals without moments, the electronic permittivity was typically 2% from the measured one, and at worst 35% too low."}, "notes": ["The indices and the reflectance, at normal incidence, hold well below the gap and above the vibrations, and the polarisability is by Clausius and Mossotti's relation. A single permittivity is a mean over directions, and the single index and the reflectance follow from the mean electronic permittivity. The principal indices are listed lowest first, and the birefringence is their spread.", "Tensors have x along a and y in the plane of a and b, and a Born tensor is that of the atom at its site's listed position, with a row for each direction of the field. An element's sites are numbered in the structure's order.", "The structure's stability wasn't tested in HSE06.", "The remaining notes are on the crystal's structure and ground state.", "The gap in r²SCAN+rVV10 is typically 20 to 30% too narrow, by our tests."], "structure": {"cell": {"a": 5.181, "b": 5.188, "c": 9.363, "alpha": 85.86, "beta": 79.26, "gamma": 61.36}, "sites": [["Al", "2i", 0.1879, 0.1873, -0.0002], ["Si", "2i", 0.2325, 0.5103, 0.7021], ["Si", "2i", 0.4128, 0.137, 0.2993], ["O", "1a", 0, 0, 0], ["O", "2i", 0.0612, 0.2811, 0.3687], ["O", "2i", 0.1163, 0.4895, 0.8749], ["O", "2i", 0.3998, 0.1813, 0.6319], ["O", "2i", 0.4612, 0.6431, 0.6755], ["O", "2i", 0.449, 0.0757, 0.1259]], "relaxed_in": "r²SCAN+rVV10", "starting_structure": "a measured one from the Crystallography Open Database"}, "values": {"electronic_permittivity": 2.33, "refractive_index": 1.53, "principal_refractive_indices": [1.512, 1.524, 1.54], "birefringence": 0.028, "reflectance_below_the_gap": 0.043, "electronic_polarisability_Å3_per_formula_unit": 15.9, "electronic_permittivity_tensor": [[2.33, -0.02, 0], [-0.02, 2.35, 0.02], [0, 0.02, 2.29]], "born_charges_e": [{"site": "Al", "mean": 2.73, "tensor": [[2.69, -0.16, -0.08], [-0.16, 2.87, 0.16], [-0.08, 0.14, 2.62]]}, {"site": "Si1", "mean": 3.29, "tensor": [[3.46, -0.13, -0.08], [0.16, 3.46, 0.01], [-0.17, 0.04, 2.94]]}, {"site": "Si2", "mean": 3.32, "tensor": [[3.45, 0.13, 0.08], [-0.15, 3.44, 0.08], [0.15, 0.08, 3.07]]}, {"site": "O1", "mean": -1.7, "tensor": [[-2.21, -0.53, 0.07], [-0.53, -1.63, -0.12], [0.06, -0.1, -1.26]]}, {"site": "O2", "mean": -1.63, "tensor": [[-2.16, 0.74, 0], [0.72, -1.48, 0.01], [-0.01, 0.02, -1.24]]}, {"site": "O3", "mean": -1.72, "tensor": [[-1.18, 0.12, 0.29], [0.1, -1.86, 0.09], [0.3, 0.06, -2.13]]}, {"site": "O4", "mean": -1.66, "tensor": [[-1.01, 0.1, -0.04], [0.12, -2.6, -0.02], [-0.07, -0.03, -1.37]]}, {"site": "O5", "mean": -1.75, "tensor": [[-2.55, -0.88, 0.04], [-0.89, -1.59, -0.04], [0.06, -0.04, -1.12]]}, {"site": "O6", "mean": -1.72, "tensor": [[-1.6, 0.34, -0.23], [0.36, -1.43, -0.22], [-0.2, -0.21, -2.14]]}]}, "ground_state": {"method": "r²SCAN+rVV10", "program": "dft", "energy_above_hull_meV_per_atom": 55, "magnetic_order": "none"}, "notes_on_the_results": {"notes": ["Light that passes straight through the layers has indices of 1.524 and 1.538, which differ by 0.014."]}, "run_times": {"this_property": ["HSE06 single point (17 atoms, 18 k-points): 23 s on 16 vCPUs (Intel Xeon).", "HSE06 DFPT permittivity and Born charges with their ground state (17 atoms, 18 k-points): 93 s on 16 vCPUs (AMD EPYC).", "Together these used 31 vCPU-minutes."]}}